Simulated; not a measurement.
{"material": "P2₁2₁2 Pd₇Se₄(110) on Im-3m Nb(110)", "family": "joints between two conductors", "design": {"substrate": "Nb", "film": "Pd7Se4", "fit": 1}, "method": "One abrupt interface between two stoichiometric slabs in vacuum, at 0 K, with the film strained to the substrate. Indices are on the axes of each space group's standard setting. Each crystal was relaxed beforehand in r²SCAN+rVV10 in VASP. The learned potential PET-MAD ranked its faces and endings, and with D3 chose the arrangement, and but for magnetic metals and some other magnets set the film's thinning and inner displacements and each slab's far face, which DFT holds as they are. r²SCAN+rVV10 in our DFT code (PAW, 480 eV, dipole correction) relaxed up to 6 Å on each side of the interface, and the same atoms of each slab alone, for up to three pairs of endings. The values are those of the pair whose joined cell has the lowest energy in that DFT, once their unlike far faces are allowed for. The joined cells have the same atoms, and what one far face costs more than another is taken from single points of the same method, on slabs as wide as one repeat of the ending, which have those far faces, as the potential relaxed them, under the same top. A pair whose interface has other shares of the elements can't be compared in that way. It is placed by its work of separation less the cost of its two cuts, which is the potential's with the bare slabs' gain in DFT taken off, against a pair that differs from it in nothing else, and where two do, against the one that puts it further forward.", "check_against_measurements": {"summary": "The works were compared with published values for 30 pairs. The 6 pairs of solid elements, whose values rest on estimated surface energies, were 0.27 J/m² off (root mean square), but the 24 of a metal on a carbide, nitride or boride, mostly measured as liquid drops and then raised by 28% (the median by which the solid metals' calculated surface energies exceed their liquids' measured surface tensions), were 1.3 J/m² too high on average, and their differences hardly beat predicting none (1.15 against 1.26 J/m²). The work functions of 41 faces, nearly all of elements, were 0.31 eV off, and 0.11 eV too low on average. Works between other compounds, and the distance, are unchecked. About a fifth of the library was added after this comparison: most of its magnets, ordered alloys and semimetals, every crystal of over 24 atoms, and those with Pr, Nd or a noble gas.", "properties": {"work of separation": {"bar": "missed, with an error in a change of 1.18 J/m², against a bar of 0.45 and 1.44 for predicting no change", "least_change_taken_as_resolved": "1.45 J/m²"}, "contact potential": {"bar": "missed, with an error in a change of 0.41 eV, against a bar of 0.30 and 0.82 for predicting no change", "least_change_taken_as_resolved": "0.45 eV"}}}, "warnings": ["Nothing tests how far the two crystals would react in time, or whether this interface could be grown. Other faces, endings or oxygen contents can give very different values."], "caution": "Some of these results are doubtful; see the notes after them.", "substrate": {"formula": "Nb", "space_group": "Im-3m", "lattice_lengths_A": [3.294, 3.294, 3.294], "face": "(110)", "cells_in_the_ending": 1, "outer_planes_before_relaxing": "Nb, Nb at 2.3 Å", "bare_work_function_eV": 4.68}, "film": {"formula": "Pd7Se4", "space_group": "P2_12_12", "lattice_lengths_A": [6.988, 10.298, 5.315], "face": "(110)", "cells_in_the_ending": 1, "outer_planes_before_relaxing": "Pd₂, Pd at 0.6 Å, Pd₂Se₃ at 1.3 Å, Se at 1.7 Å", "on_the_relaxed_bare_face": "each element's outermost atom lies at a depth of 0.0 Å for Se and 0.8 Å for Pd", "note": "The lattice lengths are the unstrained crystal's, and the bare levels the strained film's.", "bare_work_function_eV": 5.13}, "fit": "1 cell of Pd₇Se₄(110) on 9 of Nb(110), with [001] along [1-13], in 69.1 Å² and 89 atoms; the film is strained by +4.3% and +0.1% in the plane and −3.5% along its normal", "values": {"work_of_separation_J_per_m2": 3.82, "shortest_distance_across_A": 2.59, "contact_potential_eV": 0.45}, "standard_errors": {}, "definitions": {"work_of_separation_J_per_m2": "The energy to part the interface into two relaxed slabs, with the film still strained.", "shortest_distance_across_A": "The shortest distance between an atom of the substrate and one of the film.", "contact_potential_eV": "The film's work function less the substrate's, on the bare faces that join."}, "search": ["the learned potential PET-MAD, with D3's dispersion, relaxed 30 placings of 3 pairs of endings, and has a work of separation of 3.89 J/m² for this one", "Pd₇Se₄ ends, before relaxing and in one cell of its face, in Pd₂, Pd at 0.6 Å, Pd₂Se₃ at 1.3 Å, Se at 1.7 Å", "Pd₇Se₄ is chiral, and the search may have laid it in either hand"], "other_endings": ["in the same DFT with Pd₇Se₄ ending in Pd, Pd at 0.4 Å, PdSe at 0.9 Å, Pd₂Se₂ at 1.5 Å (the cut goes through a plane of Pd₂, and leaves it partly filled, with Pd), which ranks 0.12 J/m² behind: contact potential +0.47 eV and work of separation 3.94 J/m², with a bare work function of 5.15 eV for Pd₇Se₄ and Se–Nb nearest across (its joined cell's furthest atom, of Pd, moved 2.54 Å; less sure, for a rearranged joined cell, a rearranged bare slab and a slab that may have changed form)", "in the same DFT with Pd₇Se₄ ending in Pd, Pd at 0.5 Å, Pd₂Se₃ at 1.3 Å, Se at 1.6 Å (the cut goes through a plane of Pd₂, and leaves it partly filled, with Pd), which ranks 0.28 J/m² behind: contact potential +0.47 eV and work of separation 3.59 J/m², with a bare work function of 5.15 eV for Pd₇Se₄ and Pd–Nb nearest across (its joined cell's furthest atom, of Se, moved 1.18 Å; less sure, for a rearranged bare slab)"], "bonding": "shortest distance across 2.59 Å (Se–Nb, the film's atom first); contacts within 1.17 times their covalent radii and 0.7 Å of both atoms' shortest: Se–Nb 14.5 per nm² at 2.59–3.21 Å, Pd–Nb 31.9 per nm² at 2.61–3.30 Å", "structure": {"cell_A": [[0.951, 5.379, 0.0], [-12.363, 2.69, 0.0], [0.0, 0.0, 34.56]], "symbols": "Nb Nb Nb Nb Nb Nb Nb Nb Nb Nb Nb Nb Nb Nb Nb Nb Nb Nb Nb Nb Nb Nb Nb Nb Nb Nb Nb Nb Nb Nb Nb Nb Nb Nb Nb Nb Nb Nb Nb Nb Nb Nb Nb Nb Nb Pd Pd Se Pd Se Se Pd Se Pd Pd Pd Pd Pd Se Pd Pd Se Se Se Pd Pd Pd Pd Pd Se Pd Se Se Pd Se Pd Pd Pd Pd Pd Se Pd Pd Se Se Se Pd Pd Pd", "substrate_atoms": 45, "positions_from_the_learned_potential_A": [[-9.51, 2.69, 6.89], [-8.56, 4.03, 9.12], [-9.51, 2.69, 11.46], [-8.54, 4.06, 13.77], [-9.48, 2.7, 15.98], [-10.46, 5.38, 6.89], [-9.51, 6.72, 9.12], [-10.46, 5.38, 11.46], [-9.51, 6.74, 13.75], [-10.46, 5.4, 16.04], [-6.66, 2.69, 6.89], [-5.71, 4.03, 9.12], [-6.66, 2.69, 11.46], [-5.67, 4.04, 13.78], [-6.63, 2.8, 15.98], [-7.61, 5.38, 6.89], [-6.66, 6.72, 9.12], [-7.61, 5.38, 11.46], [-6.63, 6.73, 13.78], [-7.61, 5.42, 16.12], [-3.81, 2.69, 6.89], [-2.86, 4.03, 9.12], [-3.8, 2.69, 11.46], [-2.83, 4.04, 13.86], [-3.77, 2.69, 16.26], [-4.76, 5.38, 6.89], [-4.76, 1.34, 9.12], [-4.75, 5.38, 11.46], [-4.73, 1.34, 13.84], [-4.77, 5.42, 16.11], [0.95, 5.38, 6.89], [-11.41, 4.03, 9.12], [0.0, 0.0, 11.46], [-11.44, 4.04, 13.8], [0.93, 5.36, 16.11], [-0.95, 2.69, 6.89], [-0.0, 4.03, 9.12], [-0.95, 2.69, 11.46], [-0.03, 4.04, 13.8], [-0.94, 2.66, 16.09], [-1.9, 5.38, 6.89], [-1.9, 1.34, 9.12], [-1.9, 5.38, 11.46], [-1.92, 1.34, 13.82], [-1.89, 5.35, 16.26], [-8.56, 3.4, 27.67], [-4.11, 4.19, 27.21], [-2.12, 5.51, 27.47], [-0.9, 3.48, 26.99], [-6.11, 2.75, 27.32], [-12.1, 4.07, 27.43], [-10.28, 5.52, 26.87], [-8.35, 6.91, 26.41], [-6.8, 4.96, 26.41], [-3.02, 2.03, 25.9], [-4.6, 6.4, 25.67], [-11.36, 7.75, 25.68], [-9.92, 3.56, 25.03], [-3.77, 4.17, 24.67], [-1.18, 3.64, 24.22], [-7.09, 6.83, 24.24], [-1.62, 0.87, 24.26], [-7.53, 4.07, 24.22], [-11.01, 5.72, 24.19], [-5.44, 2.74, 23.53], [-2.83, 5.8, 23.07], [-9.62, 7.29, 22.97], [0.11, 1.54, 22.56], [-7.91, 5.16, 22.12], [-5.7, 6.44, 22.16], [-4.6, 4.36, 21.44], [-9.95, 3.9, 21.52], [-3.41, 2.26, 21.46], [-1.44, 3.67, 21.43], [0.12, 5.39, 20.76], [-10.85, 6.11, 20.76], [-6.82, 2.96, 20.67], [-8.33, 7.29, 20.41], [-2.68, 5.69, 19.95], [-1.63, 1.3, 18.42], [-7.25, 5.14, 19.64], [-5.59, 3.92, 18.26], [-9.59, 6.91, 18.12], [-5.03, 1.42, 18.17], [-11.46, 4.12, 18.09], [-2.52, 3.76, 18.29], [-8.95, 4.15, 18.26], [-7.63, 1.68, 18.14], [0.03, 3.92, 18.37]], "relaxed_positions_A": [[-9.51, 2.69, 6.89], [-8.56, 4.03, 9.12], [-9.51, 2.69, 11.46], [-8.55, 4.06, 13.74], [-9.5, 2.69, 16.0], [-10.46, 5.38, 6.89], [-9.51, 6.72, 9.12], [-10.46, 5.38, 11.46], [-9.51, 6.74, 13.72], [-10.46, 5.39, 16.04], [-6.66, 2.69, 6.89], [-5.71, 4.03, 9.12], [-6.66, 2.69, 11.46], [-5.68, 4.04, 13.74], [-6.66, 2.76, 15.96], [-7.61, 5.38, 6.89], [-6.66, 6.72, 9.12], [-7.61, 5.38, 11.46], [-6.65, 6.73, 13.74], [-7.64, 5.4, 16.1], [-3.81, 2.69, 6.89], [-2.86, 4.03, 9.12], [-3.8, 2.69, 11.46], [-2.84, 4.02, 13.81], [-3.76, 2.68, 16.21], [-4.76, 5.38, 6.89], [-4.76, 1.34, 9.12], [-4.75, 5.38, 11.46], [-4.73, 1.34, 13.8], [-4.8, 5.42, 16.08], [0.95, 5.38, 6.89], [-11.41, 4.03, 9.12], [0.0, 0.0, 11.46], [-11.43, 4.04, 13.75], [0.96, 5.34, 16.09], [-0.95, 2.69, 6.89], [-0.0, 4.03, 9.12], [-0.95, 2.69, 11.46], [-0.02, 4.03, 13.76], [-0.91, 2.65, 16.08], [-1.9, 5.38, 6.89], [-1.9, 1.34, 9.12], [-1.9, 5.38, 11.46], [-1.91, 1.33, 13.78], [-1.87, 5.33, 16.18], [-8.56, 3.4, 27.7], [-4.11, 4.19, 27.24], [-2.12, 5.52, 27.5], [-0.9, 3.49, 27.02], [-6.11, 2.75, 27.35], [-12.1, 4.07, 27.46], [-10.28, 5.52, 26.9], [-8.35, 6.91, 26.44], [-6.8, 4.96, 26.44], [-3.02, 2.04, 25.93], [-4.6, 6.41, 25.7], [-11.36, 7.75, 25.7], [-9.92, 3.56, 25.06], [-3.77, 4.17, 24.7], [-1.18, 3.64, 24.24], [-7.09, 6.83, 24.27], [-1.62, 0.87, 24.29], [-7.53, 4.07, 24.25], [-11.01, 5.72, 24.21], [-5.44, 2.74, 23.56], [-2.83, 5.8, 23.1], [-9.61, 7.29, 23.0], [0.11, 1.57, 22.58], [-7.9, 5.17, 22.15], [-5.69, 6.47, 22.19], [-4.59, 4.37, 21.5], [-9.93, 3.9, 21.55], [-3.41, 2.25, 21.48], [-1.47, 3.7, 21.47], [0.1, 5.4, 20.8], [-10.87, 6.11, 20.78], [-6.82, 3.01, 20.69], [-8.32, 7.27, 20.45], [-2.67, 5.68, 19.95], [-1.66, 1.27, 18.32], [-7.22, 5.16, 19.62], [-5.69, 3.9, 18.16], [-9.62, 6.91, 18.15], [-5.02, 1.43, 18.15], [-11.47, 4.07, 18.12], [-2.5, 3.77, 18.26], [-8.99, 4.22, 18.28], [-7.71, 1.75, 18.12], [0.05, 3.89, 18.31]], "largest_force_eV_per_A": 0.048}, "notes_on_the_results": {"warnings": ["The joined cell has rearranged, moving an atom of Pd in Pd₇Se₄ by 2.2 Å, and another search could end elsewhere.", "Alone, the slab of Pd₇Se₄ has rearranged, moving an atom of Pd by 2.3 Å. Its bare levels are that slab's, and the work is measured against it.", "The pairs of endings don't all have the same shares of the elements at their interfaces. Between those that differ, the true order depends on the elements' chemical potentials, which the ranking leaves out.", "The comparison with measurements ranked the pairs of endings by their works of separation less the learned potential's costs of cutting their faces, and wasn't repeated with this ranking."]}, "run_times": ["structure search with the learned potential PET-MAD and D3 (89 atoms): 196 s on 16 vCPUs (AMD EPYC).", "r²SCAN+rVV10 relaxation of a slab in our DFT code, 7 runs (44 to 89 atoms): 22 to 373 s each on 16 vCPUs (AMD EPYC).", "r²SCAN+rVV10 single point of a slab in our DFT code, 7 runs (44 to 89 atoms): 71 to 373 s each on 16 vCPUs (AMD EPYC, Intel Xeon).", "r²SCAN+rVV10 single points of two or three slabs that differ in their far faces, for the ranking, in our DFT code (44 to 66 atoms): 788 s on 16 vCPUs (Intel Xeon)."]}